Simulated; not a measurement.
{"formula": "La2Ag3Sn6", "space_group": "Cmcm", "property": "Mössbauer parameters", "of": {"nucleus": "119Sn"}, "method": {"name": "r²SCAN", "program": "dft", "known_error": "In our tests its isomer shifts missed 27 measured ones by 0.12 mm/s on average, and its splittings were typically a quarter off, and too large for tin(II)."}, "notes": ["The parameters are for atoms at rest. Velocities are for the γ ray of 23.87 keV. The splitting has the sign of eQVzz, for the excited level's tabulated quadrupole moment Q of −132 mb (Stone, IAEA, INDC(NDS)-0833, 2021). A site's number counts its element's sites in the structure's order.", "The isomer shift is against CaSnO₃ or SnO₂, from the density at the nucleus by a straight line that is fitted to the measured shifts of 27 sites. How well it ranks similar crystals hasn't been tested.", "Spin–orbit coupling is left out, which can move the gradients at and beside Sn. In our tests it moved some heavy elements' by next to nothing, and Bi's in Bi₂Se₃ by over half."], "values": {"sites": {"Sn1": {"isomer_shift_mm_per_s": 2.07, "quadrupole_splitting_mm_per_s": -1.3, "Vzz_1e21_V_per_m2": 15.7, "asymmetry": 0.02, "Vzz_axis": "along b"}, "Sn2": {"isomer_shift_mm_per_s": 1.81, "quadrupole_splitting_mm_per_s": 0.28, "Vzz_1e21_V_per_m2": -3.23, "asymmetry": 0.45, "Vzz_axis": "along a"}, "Sn3": {"isomer_shift_mm_per_s": 2.14, "quadrupole_splitting_mm_per_s": 0.77, "Vzz_1e21_V_per_m2": -9.3, "asymmetry": 0.12, "Vzz_axis": "at 54° to its shortest bond (to Ag)"}}, "mean_isomer_shift_mm_per_s": 2.07}, "structure": {"cell": {"a": 6.577, "b": 26.444, "c": 6.555}, "sites": [["La", "4c", 0, 0.0968, 0.25], ["La", "4c", 0, 0.4013, 0.25], ["Ag", "4c", 0, 0.8466, 0.25], ["Ag", "8e", 0.2759, 0, 0], ["Sn", "4c", 0, 0.5687, 0.25], ["Sn", "4c", 0, 0.9496, 0.25], ["Sn", "16h", 0.2238, 0.3037, 0.5266]], "relaxed_in": "r²SCAN", "starting_structure": "a guess, made by putting other elements into another crystal's structure, and relaxing or resizing it with learned potentials"}, "ground_state": {"method": "r²SCAN", "program": "dft", "energy_above_hull_meV_per_atom": 0, "magnetic_order": "none"}, "notes_on_the_results": {"notes": ["At Sn2, a coarser mesh of k-points changes the quadrupole splitting by 0.01 mm/s.", "By Löwdin's projections, Sn1's valence shell holds 1.50 s and 3.07 p electrons, of which the p orbital along the axis of Vzz holds 0.92 electrons, and the two across it 1.07 each on average; Sn2's valence shell holds 1.49 s and 3.29 p electrons, of which the p orbital along the axis of Vzz holds 1.12 electrons, and the two across it 1.08 each on average; Sn3's valence shell holds 1.45 s and 2.66 p electrons, of which the p orbital along the axis of Vzz holds 0.96 electrons, and the two across it 0.85 each on average. These counts move charge from anions to cations, so they compare only between sites with like neighbours, and to about 0.03 electron. In our tests an imbalance of under 0.2 electron followed the gradient poorly. In a few test crystals an s electron was worth about +3.6 mm/s of shift, and a p electron −0.4."]}, "run_times": {"this_property": ["r²SCAN single point with electric field gradients, 2 runs (22 atoms): 34 s (360 k-points) and 85 s (160 k-points) on 16 vCPUs (Intel Xeon).", "r²SCAN single point (22 atoms, 160 k-points): 60 s on 16 vCPUs (Intel Xeon).", "Together these used 48 vCPU-minutes."]}}